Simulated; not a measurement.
{"formula": "Ba2RhIrSi2", "space_group": "P-4m2", "property": "magnetic ground state among collinear orders", "method": {"name": "r²SCAN+rVV10", "program": "dft", "known_error": "On metals with no moment on V to Ni or in an f shell in our tests, it told rightly whether a magnet has a net moment or is an antiferromagnet in 4 of 7, gave moments to 7 of 18 that have no magnetic order, and made weak magnets' moments several times too large. Its competing phases and elements may have used any of our builds. Put on one zero, their energies agreed within 0.13 meV per atom in nine of ten, but about one magnetic run in fifty ended in another state."}, "notes": ["The moments are spins alone, and a site's is that within a sphere whose radius is about 0.4 of its atom's shortest bond."], "caution": "Some of these results are doubtful; see the notes after them.", "structure": {"cell": {"a": 4.107, "c": 9.801}, "sites": [["Ba", "2g", 0, 0.5, 0.2942], ["Rh", "1a", 0, 0, 0], ["Ir", "1b", 0.5, 0.5, 0], ["Si", "2g", 0, 0.5, 0.8779]], "relaxed_in": "r²SCAN+rVV10", "starting_structure": "a calculated one from the Open Quantum Materials Database"}, "values": {"magnetic_order": "antiferromagnetic", "kind_of_order_is_decided_in_this_method": false, "net_moment_μB_per_formula_unit": 0.0, "site_moments_μB": {"Ba": [0.05, -0.05]}, "list_of_orders": [{"order": "the ground state's order (spins opposed in none of the Ba–Ba pairs at 4.11 Å, none at 4.98 Å and all at 6.46 Å)", "energy_meV_per_magnetic_atom": -3.0}, {"order": "parallel spins", "energy_meV_per_magnetic_atom": 0}, {"order": "spins opposed in all of the Ba–Ba pairs at 4.11 Å, half at 4.98 Å and half at 6.46 Å", "energy_meV_per_magnetic_atom": 8.8}, {"order": "spins opposed in none of the Ba–Ba pairs at 4.11 Å, all at 4.98 Å and none at 6.46 Å", "energy_meV_per_magnetic_atom": 18.4}]}, "ground_state": {"method": "r²SCAN+rVV10", "program": "dft", "energy_above_hull_meV_per_atom": 0}, "notes_on_the_results": {"notes": ["By their coarse meshes of k-points, the list's energies can be several meV off.", "The magnetic order is undecided, since the lowest states are too close to rank with confidence. One of them has a net moment of 0.7 μB per formula unit, and the values are for another. Spins are parallel out to 5.81 Å, and opposed in all of the Ba–Ba pairs at 6.46 Å and in none at 7.64 Å. Each spin is spread over several atoms or lies between them. The spin density's absolute value adds up to 0.72 μB per formula unit, and the moments within atomic spheres, without their signs, to 0.10. The state that counts as parallel spins has a net moment of 0.70 μB per formula unit. DFT often gives a metal weak moments that the real one lacks, so this one's may not be real.", "This is the lowest state found from 17 collinear starts. The list's distances and energies, per Ba, are from rougher runs with fewer k-points, on the structure relaxed from parallel spins. With the two compared states relaxed and with the full k-points, this state lies 0.8 meV per Ba below parallel spins. Most of the moment lies outside the spheres of the atoms that count as magnetic, so these energies aren't couplings between those atoms' spins. The list leaves out the starts that lost their opposed spins, or that were compared only on other k-points. On the structure relaxed from parallel spins, this order lies 0.7 meV per Ba below them with the full k-points, and 1.1 below them with a finer mesh.", "Its bands and formation energy have no values with spin–orbit coupling, since the run with it ended with other moments than the run without, which may or may not be the coupling's doing."]}}